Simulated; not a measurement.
{"material": "amorphous SiO₂/largely crystalline HfO₂ with an oxide layer of 50% Dy and 50% Lu", "family": "dipole layers between amorphous silica and largely crystalline hafnia", "design": {"dopant": "Lu", "codopant": "Dy", "share": 50}, "added_cations_1e14_per_cm2": {"Dy": 3.63, "Lu": 3.63}, "method": "Learned potentials made this structure. NEP89 quenched the two films, and PET-MAD relaxed them, and then, with every mass set to 25 u, melted the middle of the stack at 5000 K, held it at 3200 K for 4.5 ps, cooled it to 1400 K in 9 ps and then to 100 K, and relaxed it. r²SCAN in our DFT code at 500 eV (PAW, Γ point, dipole correction) then relaxed it for up to 12 steps, towards 0.12 eV/Å. Atoms tagged 0 stayed where the potentials put them, and those tagged 2 moved as one body. The undoped stacks' and crystalline oxides' values were calculated beforehand in our DFT code, with the same PAW files. A threshold shift is the vacuum step of a blank, which is the same stack with a layer of HfO₂, less this stack's. The learned potential is poor for open 4f shells, so it melted Y in place of Dy, and only the DFT relaxation tells the two apart. There Dy is trivalent, with its 4f electrons held in the core, so their levels are left out of the gap.", "check_against_measurements": "This method missed its check: for six elements, differences between mean shifts were 0.32 V off, where 0.25 was allowed and predicting no change gives 0.44. That supports a large change's direction, and not its size. The other quantities are unchecked. Measured with Dy alone, in other stacks: about −0.25 V from a 1 nm cap, of which an unknown share reached the interface (Van Elshocht et al., Journal of Vacuum Science and Technology B 27, 209, 2009). No measured shift was compared for Lu.", "limits": "There is no silicon channel, gate metal or fixed charge, and the layer was put at the interface by hand. The potentials have no explicit long-range electrostatics. PET-MAD's energies favour large dipoles more than r²SCAN's do, so it probably exaggerates differences between layers. The slab's free faces can set its gap. The melt's height is fixed by an assumed volume for each oxide, which the added thickness mostly repeats.", "note": "This is one small glass. Its step scatters from glass to glass by 0.6 to 1.2 V, depending on the layer, so only the mean of many is a prediction. A state's shares are as our DFT code divides it among the atoms, and another division would give other shares.", "caution": "Some of these results are doubtful; see the notes after them.", "zero_of_the_shifts": "The blank only adds HfO₂ to HfO₂, which should shift nothing, yet its vacuum step lies 0.26 ± 0.05 V from that of the stack with no layer, for an unknown cause. So the zero of these shifts is unsure by about that much, and those from the blank were mostly more negative than the measured ones.", "threshold_shift_of_all_cells_V": {"mean": -0.386, "standard_error": 0.072, "cells": 128, "mean_from_the_stack_with_no_layer": -0.121}, "r2SCAN": {"vacuum_step_hafnia_less_silica_eV": -1.601, "slab_gap_eV": 4.047, "highest_filled_state_shares": {"O": 0.91, "Si": 0.01, "Hf": 0.03, "Dy": 0.0, "Lu": 0.04}, "lowest_empty_state_shares": {"O": 0.47, "Si": 0.0, "Hf": 0.44, "Dy": 0.08, "Lu": 0.0}, "threshold_shift_V": 0.232, "largest_force_left_eV_per_angstrom": 0.189, "dopants": {"Dy": {"effective_coordination_number": 5.62, "oxygen_bond_angstrom": 2.28, "share_of_its_oxygens_on_Si": 0.26, "share_of_its_oxygens_on_Hf": 0.74}, "Lu": {"effective_coordination_number": 4.98, "oxygen_bond_angstrom": 2.196, "share_of_its_oxygens_on_Si": 0.78, "share_of_its_oxygens_on_Hf": 0.22}}, "Si_O_Si_bridges": 40, "oxygens_on_one_Si": 16, "O_O_bonds": 0}, "structure_from_the_learned_potentials": {"cell_angstrom": [10.5, 10.5, 29.0], "elements": "O O Si O O O O Si Si O O Si O O O Si O O Si Si Si O O Si O O O Si O O Si Si O O O O O Si Si O O O Si Si O O Si O O Si O O O O O O O O O Si O Si Si O O O O Si Si O O Si Hf O O O Hf Hf O O O Hf O Hf O Hf Hf O O Hf Hf O O O O Hf O O O O Hf Hf O Hf Hf O O O O O O O O O Hf Hf Hf Hf O O O O O Hf O O Hf O O O O Hf O O O Hf Hf O O O Hf O O O O Dy Dy O O Lu O O Dy Lu O Lu Lu O O O O O O Dy", "tags": "10001011101011000110110111110011001110110101000100010101111001010000100011221212111121222222212221121212211211221112122212211111111212221122122111111111111111111111", "positions_angstrom": [[3.896, 2.988, 12.51], [0.514, 7.755, 8.13], [7.578, 5.099, 6.168], [5.448, 2.96, 7.523], [0.374, 10.118, 12.451], [6.96, 9.418, 5.951], [8.094, 5.152, 11.699], [6.982, 1.528, 12.089], [2.972, 0.332, 9.653], [1.35, 4.02, 5.584], [4.351, 8.231, 15.928], [0.034, 3.964, 6.568], [1.772, 0.922, 10.546], [6.355, 7.246, 12.386], [3.249, 5.728, 5.814], [6.077, 6.374, 8.422], [7.47, 6.648, 5.595], [9.449, 7.28, 12.662], [1.401, 0.773, 12.134], [3.808, 7.034, 6.578], [4.28, 4.072, 11.421], [0.825, 2.237, 12.535], [5.039, 7.69, 5.75], [3.29, 2.761, 16.072], [10.078, 6.198, 10.079], [8.085, 9.722, 10.469], [5.476, 4.945, 12.059], [6.715, 5.884, 11.498], [6.71, 7.757, 7.855], [0.316, 5.029, 7.76], [7.915, 0.447, 9.466], [4.107, 6.679, 15.508], [4.504, 6.445, 7.952], [2.979, 3.756, 7.655], [8.28, 0.896, 12.841], [4.03, 10.12, 10.66], [6.908, 2.95, 12.847], [4.164, 3.02, 8.48], [10.352, 6.352, 11.727], [2.879, 0.475, 12.896], [4.05, 3.232, 5.332], [2.113, 6.226, 9.369], [5.555, 2.891, 5.916], [4.249, 10.402, 12.224], [9.461, 0.794, 8.762], [3.743, 1.508, 8.888], [9.966, 0.881, 7.233], [7.448, 1.722, 10.507], [0.534, 10.145, 6.92], [2.902, 4.169, 6.064], [2.411, 9.718, 8.66], [6.298, 6.243, 9.985], [6.595, 4.036, 5.404], [4.122, 6.623, 13.844], [0.008, 2.388, 6.956], [4.59, 9.072, 13.086], [3.267, 3.849, 14.909], [2.876, 4.969, 11.492], [3.922, 7.294, 11.258], [0.559, 6.25, 8.771], [9.084, 4.483, 6.003], [4.757, 7.519, 12.655], [1.488, 8.949, 7.574], [4.549, 3.76, 9.87], [8.576, 0.774, 6.423], [6.12, 1.372, 5.741], [6.996, 5.216, 7.704], [7.029, 0.372, 6.677], [2.569, 6.489, 10.898], [2.605, 8.134, 6.688], [6.599, 0.377, 8.302], [6.583, 7.89, 6.231], [1.046, 1.948, 17.706], [0.116, 5.76, 19.348], [6.372, 5.543, 23.66], [1.453, 0.295, 21.854], [3.993, 3.575, 19.482], [2.564, 9.042, 22.136], [0.199, 4.885, 12.36], [9.23, 3.794, 21.656], [7.893, 5.565, 15.808], [1.232, 5.92, 17.374], [0.405, 3.988, 17.663], [9.295, 4.023, 16.084], [3.93, 2.045, 23.625], [1.355, 9.048, 18.51], [10.478, 0.292, 23.242], [3.983, 0.296, 21.66], [9.179, 2.045, 23.616], [2.567, 2.045, 22.145], [7.814, 5.542, 22.133], [9.177, 5.548, 23.612], [6.374, 9.038, 23.661], [2.751, 1.979, 19.983], [1.121, 2.043, 23.668], [5.229, 0.29, 23.245], [3.981, 3.792, 21.661], [2.755, 0.021, 17.922], [0.012, 2.142, 19.488], [6.7, 3.791, 21.854], [3.979, 7.359, 19.575], [5.227, 7.29, 23.239], [0.1, 7.691, 17.474], [5.228, 3.791, 23.246], [7.816, 2.042, 22.138], [2.976, 3.255, 17.618], [3.248, 5.46, 19.936], [1.45, 3.793, 21.855], [5.233, 9.106, 19.849], [7.942, 0.146, 17.976], [9.228, 7.292, 21.649], [6.7, 0.292, 21.851], [10.448, 8.971, 19.885], [0.193, 0.108, 17.963], [9.496, 3.96, 19.51], [10.475, 3.793, 23.244], [6.653, 9.017, 18.432], [2.564, 5.545, 22.139], [1.12, 5.546, 23.662], [9.232, 0.297, 21.654], [8.096, 5.618, 19.997], [3.978, 7.29, 21.655], [6.373, 2.039, 23.665], [4.084, 0.3, 19.521], [2.513, 7.378, 18.235], [5.24, 1.93, 19.559], [9.305, 0.378, 19.5], [8.066, 2.076, 19.938], [2.178, 1.584, 15.889], [2.739, 9.081, 20.062], [7.981, 7.456, 17.755], [10.475, 7.292, 23.236], [7.952, 9.018, 19.988], [1.447, 7.293, 21.844], [3.93, 9.041, 23.611], [7.814, 9.042, 22.131], [6.686, 5.617, 17.492], [0.011, 5.675, 15.763], [6.698, 7.292, 21.843], [1.122, 9.04, 23.661], [9.282, 7.275, 19.491], [9.179, 9.044, 23.606], [3.928, 5.546, 23.616], [9.484, 3.196, 14.298], [1.35, 7.097, 11.737], [6.768, 2.139, 18.009], [8.714, 1.047, 15.065], [8.752, 9.348, 14.715], [7.275, 2.677, 15.782], [5.683, 3.597, 14.534], [2.684, 6.138, 16.028], [5.378, 10.478, 17.688], [9.133, 7.43, 15.671], [9.158, 3.393, 12.311], [5.315, 5.594, 15.902], [1.959, 3.86, 13.204], [8.987, 9.318, 12.401], [5.574, 4.171, 18.337], [8.219, 4.041, 17.929], [4.741, 2.028, 15.867], [9.91, 2.039, 16.561], [5.555, 7.095, 18.356], [5.602, 0.761, 12.395], [3.937, 10.335, 16.073]]}, "structure_after_r2SCAN": {"cell_angstrom": [10.5, 10.5, 29.0], "elements": "O O Si O O O O Si Si O O Si O O O Si O O Si Si Si O O Si O O O Si O O Si Si O O O O O Si Si O O O Si Si O O Si O O Si O O O O O O O O O Si O Si Si O O O O Si Si O O Si Hf O O O Hf Hf O O O Hf O Hf O Hf Hf O O Hf Hf O O O O Hf O O O O Hf Hf O Hf Hf O O O O O O O O O Hf Hf Hf Hf O O O O O Hf O O Hf O O O O Hf O O O Hf Hf O O O Hf O O O O Dy Dy O O Lu O O Dy Lu O Lu Lu O O O O O O Dy", "tags": "10001011101011000110110111110011001110110101000100010101111001010000100011221212111121222222212221121212211211221112122212211111111212221122122111111111111111111111", "positions_angstrom": [[3.53, 2.717, 11.991], [0.514, 7.755, 8.13], [7.578, 5.099, 6.168], [5.448, 2.96, 7.523], [0.282, 9.937, 12.368], [6.96, 9.418, 5.951], [8.02, 5.076, 11.588], [6.921, 1.396, 12.109], [2.978, 0.322, 9.641], [1.35, 4.02, 5.584], [4.143, 8.115, 15.846], [0.034, 3.964, 6.568], [1.729, 0.791, 10.521], [6.293, 7.102, 12.386], [3.249, 5.728, 5.814], [6.077, 6.374, 8.422], [7.47, 6.648, 5.595], [9.41, 7.063, 12.703], [1.303, 0.61, 12.081], [3.808, 7.034, 6.578], [4.167, 3.987, 11.316], [0.683, 2.051, 12.429], [5.039, 7.69, 5.75], [3.306, 2.716, 15.692], [10.03, 6.226, 10.039], [8.078, 9.572, 10.331], [5.398, 4.755, 12.075], [6.606, 5.741, 11.472], [6.71, 7.757, 7.855], [0.316, 5.029, 7.76], [7.926, 0.374, 9.437], [3.9, 6.575, 15.341], [4.504, 6.445, 7.952], [2.979, 3.756, 7.655], [8.015, 0.541, 12.921], [4.043, 10.093, 10.622], [6.947, 2.874, 12.704], [4.164, 3.02, 8.48], [10.346, 6.25, 11.675], [2.764, 0.263, 12.898], [4.05, 3.232, 5.332], [2.092, 6.212, 9.377], [5.555, 2.891, 5.916], [4.187, 10.378, 12.184], [9.461, 0.794, 8.762], [3.743, 1.508, 8.888], [9.966, 0.881, 7.233], [7.519, 1.586, 10.553], [0.534, 10.145, 6.92], [2.902, 4.169, 6.064], [2.411, 9.718, 8.66], [6.199, 6.198, 9.989], [6.595, 4.036, 5.404], [3.981, 6.628, 13.697], [0.008, 2.388, 6.956], [4.65, 9.073, 13.058], [3.504, 3.76, 14.499], [2.88, 5.012, 11.51], [3.882, 7.361, 11.187], [0.559, 6.25, 8.771], [9.084, 4.483, 6.003], [4.714, 7.513, 12.589], [1.488, 8.949, 7.574], [4.578, 3.875, 9.772], [8.576, 0.774, 6.423], [6.12, 1.372, 5.741], [6.996, 5.216, 7.704], [7.029, 0.372, 6.677], [2.547, 6.496, 10.903], [2.605, 8.134, 6.688], [6.599, 0.377, 8.302], [6.583, 7.89, 6.231], [0.977, 1.746, 17.391], [-0.216, 5.599, 18.995], [5.956, 5.352, 23.143], [1.037, 0.104, 21.337], [3.697, 3.421, 19.023], [2.148, 8.851, 21.619], [0.193, 4.733, 12.116], [8.814, 3.602, 21.139], [7.524, 5.079, 15.364], [1.001, 5.683, 17.036], [0.252, 3.759, 17.45], [9.136, 3.674, 15.733], [3.514, 1.854, 23.108], [1.002, 8.856, 18.004], [10.062, 0.1, 22.724], [3.567, 0.104, 21.143], [8.762, 1.853, 23.099], [2.151, 1.853, 21.628], [7.398, 5.351, 21.616], [8.761, 5.356, 23.095], [5.957, 8.847, 23.144], [2.323, 1.819, 19.379], [0.705, 1.852, 23.151], [4.812, 0.098, 22.728], [3.564, 3.601, 21.144], [2.436, -0.126, 17.386], [-0.345, 1.884, 19.031], [6.283, 3.599, 21.336], [3.647, 7.18, 19.102], [4.811, 7.099, 22.722], [-0.225, 7.427, 17.075], [4.812, 3.6, 22.729], [7.4, 1.851, 21.621], [2.792, 3.248, 17.163], [2.849, 5.282, 19.428], [1.034, 3.602, 21.338], [4.872, 8.927, 19.35], [7.692, -0.062, 17.333], [8.812, 7.1, 21.132], [6.284, 0.1, 21.334], [10.098, 8.8, 19.397], [-0.097, -0.066, 17.475], [9.291, 3.757, 19.078], [10.059, 3.601, 22.727], [6.271, 8.764, 17.902], [2.148, 5.353, 21.622], [0.704, 5.354, 23.145], [8.816, 0.105, 21.137], [7.682, 5.477, 19.416], [3.562, 7.099, 21.138], [5.957, 1.848, 23.148], [3.746, 0.104, 19.019], [2.204, 7.221, 17.772], [4.851, 1.734, 19.179], [8.957, 0.173, 18.98], [7.671, 1.764, 19.471], [2.164, 1.589, 15.421], [2.366, 8.931, 19.558], [7.672, 7.238, 17.219], [10.059, 7.101, 22.719], [7.572, 8.837, 19.438], [1.031, 7.102, 21.327], [3.514, 8.849, 23.094], [7.398, 8.85, 21.614], [6.544, 5.386, 17.31], [-0.208, 5.361, 15.455], [6.282, 7.101, 21.326], [0.706, 8.848, 23.144], [8.957, 7.113, 18.963], [8.763, 8.852, 23.089], [3.512, 5.354, 23.099], [9.333, 3.114, 13.929], [1.298, 7.062, 11.734], [6.399, 1.891, 17.594], [8.542, 0.56, 15.143], [8.581, 8.989, 14.499], [7.27, 2.357, 15.529], [5.938, 3.696, 14.432], [2.456, 5.923, 15.674], [5.093, 10.342, 17.285], [8.844, 6.995, 15.129], [9.095, 3.26, 11.976], [5.13, 5.581, 15.777], [1.868, 3.658, 13.044], [8.891, 9.134, 12.288], [5.352, 3.958, 18.022], [8.015, 3.77, 17.566], [4.73, 1.939, 15.741], [10.007, 1.852, 16.052], [5.351, 6.836, 18.154], [5.44, 0.847, 12.394], [3.718, 10.268, 15.58]]}, "notes_on_the_results": {"known_limit": "Where our DFT code holds a lanthanide's 4f shell in the core, it uses pslibrary's PAW files with an added f projector. That projector was set by agreement with VASP, so a repeat in VASP isn't wholly independent. "}, "run_times": ["melt and quench of 2 cells with the learned potential PET-MAD, 64 runs (164 atoms): 3,044 to 5,144 s each on 4 vCPUs (AMD EPYC).", "r²SCAN relaxation in our DFT code, 128 runs (164 atoms): 127 to 1,263 s each on 16 vCPUs (AMD EPYC, Intel Xeon).", "HSE06 single point in our DFT code, 4 runs (164 atoms): 567 to 900 s each on 16 vCPUs (AMD EPYC)."]}